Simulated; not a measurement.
{"step": "Ru(CH3)Cp(CO)2* → Ru(CH2)Cp(CO)2* + H*", "covered_by": "CO*, 12 in the cell, or 7.5 a nm²", "abbreviations": {"Cp": "cyclopentadienyl, C5H5"}, "face": "Ru(0001)", "about": "Part of a network of reactions for the thermal atomic layer deposition of Ru on itself. The slab was cut from the crystal at rev-vdW-DF2's lattice (a = 2.711, c = 4.276 Å), and is 6.4 Å thick, with its lowest 50% of atoms held. In rev-vdW-DF2's tests of this slab with Cl, CO and an adatom, a finer k-mesh than the energies' moved an energy of adsorption by up to 0.01 eV (0.5%), a wider cell (where the site was the same) by 0.01 eV (0.6%), and more held layers by 0.07 eV (3.3%), where the percentages are of those energies' mean size.", "method": "Plane-wave PAW DFT in our DFT code. rev-vdW-DF2 made the structures and vibrations, from starts that learned potentials proposed, and r²SCAN+rVV10, optB88-vdW and RPBE are single points on those structures. optB88-vdW is close kin to rev-vdW-DF2, so their agreement shows little. RPBE has no dispersion, so it binds large fragments too weakly, to the slab and to each other. A star marks what is adsorbed. Energies are electronic, with no zero-point energy unless they say so. PET-MAD ran with D3 dispersion. The slab is Ru100, with its lowest 50 atoms held, in a cell of 1.59 nm² by 25 Å, with a dipole correction. Its k-mesh is 2×2 shifted for structures and 3×3 shifted for energies, which are extrapolated from a Gaussian smearing of 0.2 eV. Each energy had a search for lower electronic states. rev-vdW-DF2's also tested for a magnet, and the other methods have spin only where it found one. In a bond or a structure the slab's atoms are marked (s) and the layer's (l), and z is from the slab's highest atom under the layer alone. Atoms count as bonded within 1.22 times the sum of their covalent radii plus 0.1 Å, and hollows of different stacking aren't told apart. Wavenumbers are with the slab held still, so by the reduced mass the stretch of a bond to one of its atoms is too low, by up to about half where that atom is much the lighter. The layer is held still too, so the stretch of a heavy atom's bond to one of its light atoms can be several times too low. The layer's copies are spectators, and whatever the equation names is added to them. Every structure has that same count, which stay whole on the slab but are arranged anew, and its energy is taken against the layer alone, as its own search arranged it, which needn't be the lowest way. What is added can squeeze the spectators into the rest of a small cell, which can cost more than on a wide face at this coverage. Only a metal atom that is added, bare or in a complex, may bond to spectators, and not if one of its ligands is their like. Any other bond to one counts as another species, and so as another step. Whether such a layer would form, or last at a process's temperature, isn't tested here. Each reactant and product is at its lowest found, in a cell of its own with the whole layer. But Ru(CH3)Cp(CO)2* was sought by landing the free molecule, so a lower form may lie behind a barrier. A path may pass through such a form, and the values still count from the given one.", "the_layer_alone_in_rev-vdW-DF2": {"copies_by_their_bonds": {"C to 1 Ru": 9, "C to 3 Ru": 3}}, "search": "The learned potential PET-MAD began 18 scans and 40 guesses with the bonds half made, tried tops in 64 further arrangements of the spectators, and refined the lowest. A further search put DFT's top on the clean face among the spectators. DFT tried only the lowest few paths, and a lower one may exist. Moves between sites, of the spectators too, are taken to be faster than the step.", "known_errors": ["Against 15 barriers of small molecules on Ru, Rh, Ir and NiAl, derived from measurements (three are those of functionals that match molecular beams, one of them RPBE), the mean absolute error was 0.41 eV (46% of the mean size) in rev-vdW-DF2, 0.50 (55%) in r²SCAN+rVV10, 0.35 (39%) in optB88-vdW and 0.16 (18%) in RPBE. On average rev-vdW-DF2 put the 7 from the gas 0.56 eV (77%) too low, the 5 splittings on the surface 0.29 eV (31%) too low and the 3 recombinations 0.28 eV (22%) too high. In rev-vdW-DF2, 29 differences between them of over 0.2 eV (0.87 on average) were 58% off, and 86% had the right sign. So rev-vdW-DF2 missed our pass mark (0.2 eV and 25%, with differences under 50% off and 85% right in sign). RPBE met it. Trends between faces are barely tested. No measured case had a halogen, a precursor or a large ligand, or was on Mo or a silicide.", "In all 26 whole reactions that were checked against tabulated enthalpies (of metal halides, carbonyls and RuO₄), all four methods put the way from the gaseous precursor to the film too far uphill, by a mean 1.6 to 1.9 eV a molecule (47% to 57% of the mean size). Their spread doesn't show this error, and how it's shared among the steps is unknown.", "That check is of clean faces. Among spectators only two values were checked, water's binding among O on Ru and CO's barrier to burning among O on Rh (with 0.44 of a layer, against the measured 0.5), and the mean absolute error was 0.18 eV (20% of the mean size) in rev-vdW-DF2, 0.33 (37%) in r²SCAN+rVV10, 0.18 (21%) in optB88-vdW and 0.27 (30%) in RPBE. These are too few for a pass.", "A lower arrangement may exist. A fragment that is no step's reactant has seldom had such a start.", "Of 161 random states and tops on covered faces, a search twice as long from another seed found one lower by over 0.1 eV for 29 (18%), by 1.12 eV at most, and only a higher one for 25. It found one for 1 of the 2 that had none.", "In 14 random cases with no spin in the narrower cells, VASP's r²SCAN+rVV10 gave the saddles' heights over their two ends within 0.008 eV of this program's on average (1.0% of their mean size), and 0.04 eV at worst."], "outcome": "The top is a saddle that was converged on DFT's forces, with a negative curvature along its mode. DFT relaxations from its two sides gave the structures before and after it. Those could stop at 0.05 eV/Å, so either may be a shelf and no true minimum.", "top_above_the_reactants_eV": {"covered": {"rev-vdW-DF2": 0.36, "r²SCAN+rVV10": 0.37, "optB88-vdW": 0.51, "RPBE": 0.48, "range": "0.15 eV, 35% of their mean size (0.15 eV without RPBE)"}, "clean": {"rev-vdW-DF2": 0.31, "r²SCAN+rVV10": 0.25, "optB88-vdW": 0.4, "RPBE": 0.4}}, "top_above_the_free_molecule_eV": {"covered": {"rev-vdW-DF2": -2.18, "r²SCAN+rVV10": -2.6, "optB88-vdW": -1.72, "RPBE": 1.88, "range": "4.48 eV, 214% of their mean size (0.88 eV without RPBE)", "signs": "differ, but only by RPBE's"}, "clean": {"rev-vdW-DF2": -2.52, "r²SCAN+rVV10": -3.08, "optB88-vdW": -2.24, "RPBE": -0.02}}, "rise_of_the_top_from_the_clean_face_eV": {"rev-vdW-DF2": 0.34, "r²SCAN+rVV10": 0.48, "optB88-vdW": 0.53, "RPBE": 1.9, "range": "1.56 eV, 192% of their mean size (0.19 eV without RPBE)", "signs": "agree"}, "entrance": "PET-MAD pressed the molecule through the layer onto the slab and lifted it off in several ways, and DFT relaxed only the highest point of the lowest one or two, with the height of its centre held and springs that keep its bonds from stretching far, which can raise it. A point whose layer then moved by over 0.8 Å is passed over, so the easiest way in may be lower. It lay 4.6 Å from the slab, and at 0.04 eV against the free molecule in rev-vdW-DF2. So no clear barrier over the gas was seen, but the potential may hide one further in. The layer moved by up to 0.4 Å in that relaxation, so a point further in may lie higher.", "rates": {"about": "By transition-state theory, at kT/h over the highest in free energy of the top and the two sides, with no tunnelling, diffusion or count of equivalent paths. Where two fragments meet, a constant is per site, and is to be multiplied by both coverages. The adsorbate's atoms vibrate harmonically on a rigid slab, with imaginary modes and those under 50 cm⁻¹ raised to that, which understates the entropy of what is loosely bound. They leave out the layer's own vibrations and the entropy of its arrangements. The products apart have no energy here, so no rise to them is counted.", "°C": [200, 300, 400], "forward": {"rev-vdW-DF2_zero_point_change_to_the_top_eV": -0.14, "rev-vdW-DF2_prefactor_over_the_top_at_300_°C_per_s": "2.1e+12", "log10_rate_constant_per_s": {"rev-vdW-DF2": [9.9, 10.4, 10.7], "r²SCAN+rVV10": [9.8, 10.3, 10.6], "optB88-vdW": [8.4, 9.1, 9.6], "RPBE": [8.7, 9.4, 9.8], "range": [1.5, 1.3, 1.1], "range_without_RPBE": [1.5, 1.3, 1.1]}}, "from_the_gas": {"about": "Of an ideal gas that is trapped at every collision, and then either leaves or takes this step, on 15 sites a nm². It assumes a free way to where the path begins, which may be a ready hole in the layer, so the real chance may be orders of magnitude lower.", "collisions_per_site_and_s_at_10_Pa": [5200.0, 4800.0, 4400.0], "log10_chance_per_collision_if_the_way_in_is_free": {"rev-vdW-DF2": [0.0, 0.0, 0.0], "r²SCAN+rVV10": [0.0, 0.0, 0.0], "optB88-vdW": [0.0, 0.0, 0.0], "RPBE": [-26.6, -23.3, -20.9], "range": [26.6, 23.3, 20.9], "range_without_RPBE": [0.0, 0.0, 0.0]}}}, "in_rev-vdW-DF2": {"apart": {"Ru(CH3)Cp(CO)2*": "Ru to 3 Ru; C to 3 Ru (×2); O to 1 Ru (×2)", "H*": "H to 3 Ru"}, "along_the_path": {"before": {"eV_against_the_top_on_the_structures_mesh": -0.05, "parting_C2–H4_Å": 1.17, "bonded": "Ru to 3 Ru; C to 1 Ru; H to 1 Ru; C to 2 Ru (×2); O to 1 Ru (×2)"}, "top": {"eV_against_the_top_on_the_structures_mesh": 0.0, "parting_C2–H4_Å": 1.45, "bonded": "Ru to 3 Ru; C to 1 Ru; H to 1 Ru; C to 2 Ru (×2); O to 1 Ru (×2)"}, "after": {"eV_against_the_top_on_the_structures_mesh": -0.11, "parting_C2–H4_Å": 1.96, "bonded": "Ru to 3 Ru; C to 1 Ru; H to 3 Ru; C to 2 Ru (×2); O to 1 Ru (×2)"}}, "at_the_top": {"bonds_to_the_slab_Å": {"Ru1–Ru(s)": [2.76, 2.77, 2.77], "C2–Ru(s)": [2.19], "H4–Ru(s)": [1.8], "C16–Ru(s)": [1.99, 2.27], "O17–Ru(s)": [2.24], "C18–Ru(s)": [1.96, 2.3], "O19–Ru(s)": [2.27]}, "own_bonds_Å": {"Ru1–C2": 2.14, "Ru1–C6": 2.3, "Ru1–C8": 2.29, "C6–C8": 1.43, "Ru1–C10": 2.25, "C8–C10": 1.43, "Ru1–C12": 2.22, "C10–C12": 1.43, "Ru1–C14": 2.26, "C6–C14": 1.43, "C12–C14": 1.44, "Ru1–C16": 2.06, "C16–O17": 1.23, "Ru1–C18": 2.07, "C18–O19": 1.23}, "bader_charge_e": -0.49, "bader_charges_e": {"Ru1": 0.68, "C2": -0.31, "C6": -0.08, "C8": -0.07, "C10": -0.07, "C12": -0.09, "C14": -0.08, "C16": 0.5, "O17": -1.07, "C18": 0.49, "O19": -1.08}, "work_function_eV": {"the_layer_alone": 6.45, "with_it": 5.62}, "wavenumbers_cm-1": "544i 68 81 93 106 122 155 168 176 259 274 296 319 326 345 364 374 392 396 405 427 502 562 568 574 592 781 809 814 835 853 883 938 942 997 1000 1022 1046 1049 1052 1108 1246 1339 1342 1347 1393 1403 1412 1508 1516 2975 3064 3133 3138 3146 3155 3184", "to_the_nearest_spectators_Å": ["H7–O(l) 2.46", "H5–O(l) 2.49", "H7–O(l) 2.50"], "structure_Å": "Ru1 0.00 0.00 2.29; C2 1.84 -1.08 2.26; H3 2.64 -0.49 2.73; H4 2.69 -1.61 1.21; H5 1.72 -2.06 2.72; C6 -1.74 0.76 3.60; H7 -2.69 1.11 3.23; C8 -1.43 -0.59 3.98; H9 -2.11 -1.43 3.91; C10 -0.08 -0.63 4.45; H11 0.44 -1.51 4.80; C12 0.46 0.70 4.35; H13 1.46 1.01 4.63; C14 -0.57 1.55 3.83; H15 -0.49 2.62 3.64; C16 1.32 1.39 1.55; O17 2.37 1.80 2.04; C18 -0.64 -1.82 1.54; O19 -0.50 -2.93 2.06; Ru(s) -1.29 -0.82 -0.01; Ru(s) 1.49 -0.84 0.11; Ru(s) 0.10 1.52 -0.03; Ru(s) 2.84 1.53 -0.14; Ru(s) 0.09 -3.23 -0.12; O(l) -2.63 3.52 2.71; O(l) 2.51 -4.43 2.66; O(l) -5.14 1.51 2.98"}}, "notes": ["In RPBE the reactant lies above the free molecule at this structure, so barriers and rates from that state mean little there."], "doubts": ["Some of these results are doubtful; see the notes after them."], "notes_on_the_results": {"doubts": ["On PET-MAD 16 of 112 starts of Ru(CH3)Cp(CO)2* on the clean face broke up, so it may split as it lands. Its state is only the lowest that stayed whole."]}, "run_times": ["a search for a fragment's layers with the learned potential PET-MAD (162 atoms): 6,387 s on 16 vCPUs (Intel Xeon).", "anneals by molecular dynamics, and relaxations with a learned potential, and not DFT (124 atoms): 108 s on one shared H100.", "relaxations with a learned potential, and not DFT (124 atoms): 2 s on one shared H100.", "rev-vdW-DF2 relaxation of a slab in our DFT code, 4 runs (124 atoms): 232 to 694 s each on 16 vCPUs (AMD EPYC).", "rev-vdW-DF2 single point on a slab in our DFT code, with a search for lower electronic states, 3 runs (124 to 143 atoms): 62 to 3,045 s each on 16 vCPUs (AMD EPYC, Intel Xeon).", "a search for a fragment's poses with the learned potential PET-MAD (119 atoms): 1,992 s on 16 vCPUs (Intel Xeon).", "a search for a step's saddles with the learned potential PET-MAD, 3 runs (119 to 143 atoms): 834 to 1,142 s each on 16 vCPUs (AMD EPYC, Intel Xeon).", "a search for a fragment's poses among spectators with the learned potential PET-MAD (143 atoms): 1,389 s on 16 vCPUs (AMD EPYC).", "rev-vdW-DF2 search for a saddle and its ends in our DFT code, with the learned potential PET-MAD choosing the steps, 3 runs (143 atoms): 792 to 3,758 s each on 16 vCPUs (AMD EPYC, Intel Xeon).", "r²SCAN+rVV10 single point on a slab in our DFT code, with a search for lower electronic states, 2 runs (124 to 143 atoms): 342 to 1,035 s each on 16 vCPUs (AMD EPYC, Intel Xeon).", "optB88-vdW single point on a slab in our DFT code, with a search for lower electronic states, 2 runs (124 to 143 atoms): 107 to 159 s each on 16 vCPUs (AMD EPYC).", "RPBE single point on a slab in our DFT code, with a search for lower electronic states, 2 runs (124 to 143 atoms): 128 to 328 s each on 16 vCPUs (AMD EPYC, Intel Xeon).", "rev-vdW-DF2 force constants of an adsorbate by finite differences in our DFT code, 4 runs (143 atoms): 1,022 to 2,274 s each on 16 vCPUs (AMD EPYC, Intel Xeon)."]}